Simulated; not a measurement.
{"formula": "Sc3In", "space_group": "P6_3/mmc", "property": "magnetic ground state among collinear orders", "method": {"name": "r²SCAN", "program": "dft", "known_error": "On metals with no moment on V to Ni or in an f shell in our tests, it told rightly whether a magnet has a net moment or is an antiferromagnet in 4 of 7, gave moments to 7 of 18 that have no magnetic order, and made weak magnets' moments several times too large."}, "notes": ["The moments are spins alone, and a site's is that within a sphere whose radius is about 0.4 of its atom's shortest bond.", "The polarisation is averaged over about 0.1 eV.", "r²SCAN can give a metal moments that are too large, or that the real one lacks, and can choose the wrong order."], "caution": "Some of these results are doubtful; see the notes after them.", "structure": {"cell": {"a": 6.402, "c": 5.215}, "sites": [["Sc", "6h", 0.8307, 0.6614, 0.25], ["In", "2c", "1/3", "2/3", 0.25]], "relaxed_in": "r²SCAN", "starting_structure": "a measured one from the Crystallography Open Database"}, "values": {"magnetic_order": "ferromagnetic", "kind_of_order_is_decided_in_this_method": true, "net_moment_μB_per_formula_unit": 1.88, "magnetisation_T": 0.24, "site_moments_μB": {"Sc": 0.46, "In": -0.09}, "spin_polarisation_at_fermi_level_percent": 80, "list_of_orders": [{"order": "parallel spins", "energy_meV_per_magnetic_atom": 0}, {"order": "spins opposed in 1/3 of the Sc–Sc pairs at 3.21 Å and 1/3 at 4.50 Å", "energy_meV_per_magnetic_atom": 12.9}, {"order": "spins opposed in half of the Sc–Sc pairs at 3.21 Å and half at 4.50 Å (0.3 μB on Sc)", "energy_meV_per_magnetic_atom": 19.8}, {"order": "spins opposed in none of the Sc–Sc pairs at 3.21 Å and half at 4.50 Å (0.3 μB on only 2/3 of the Sc)", "energy_meV_per_magnetic_atom": 25}]}, "measured": ["The measured magnetic order is ferromagnetic (quoted by Aguayo and Singh, arXiv:cond-mat/0205103, 2002).", "The measured net moment is 0.135 μB per formula unit, extrapolated to 0 K, by magnetisation measurements (Takeuchi et al., Memoirs of the Faculty of Science, Shimane University, 1983).", "A real order can be non-collinear, or repeat over a longer distance than any of the few arrangements that are calculated.", "A measured moment includes the orbital part, which a calculation without spin–orbit coupling leaves out.", "Measured: net moment 0.0338 μB/atom (extrapolated to 0 K, by magnetisation measurements).", "Measured: ordered moment 0.045 μB (for Sc, zero-field magnetization extrapolated to T = 0).", "Measured: ordered moment 0.051 μB (for Sc, magnetisation).", "Measured: saturation moment per atom 0.0413 μB.", "Measured: saturation moment per atom 0.045 μB (hexagonal).", "Measured: saturation moment per atom 0.0338 μB."], "ground_state": {"method": "r²SCAN", "program": "dft", "energy_above_hull_meV_per_atom": 0}, "notes_on_the_results": {"notes": ["By their coarse meshes of k-points, the list's energies can be several meV off.", "Learned potentials relaxed some other structures of this formula and put them higher, and DFT didn't calculate them, so one may still be lower.", "This is the lowest state found from 11 collinear starts. The list's distances and energies, per Sc, are from rougher runs with fewer k-points, on the structure relaxed from parallel spins. With the two compared states relaxed and with the full k-points, the best other state lies 12.0 meV per Sc higher. The list leaves out the state without moments, which lies at +64."]}}